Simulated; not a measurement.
{"material": "HfO2 with Gd on 12.5% of the cation sites, Ge on 6.25% of the cation sites and compensating vacancies on 3.12% of the O sites, stress-free", "wanted": "its permittivity, stiffness and piezoelectric constants", "series": ["Fluorite oxides with 4 Gd on cation sites, 2 Ge on cation sites and 2 anion vacancies, in a cell of 32 formula units, stress-free: the host changes", "HfO2 with 4 X on cation sites, 2 Ge on cation sites and 2 anion vacancies, in a cell of 32 formula units, stress-free: the element X changes", "HfO2 with 4 Gd on cation sites, 2 X on cation sites and 2 anion vacancies, in a cell of 32 formula units, stress-free: the element X changes", "HfO2 with 2n Gd on cation sites, n Ge on cation sites and n anion vacancies, in a cell of 32 formula units, stress-free: the number n changes"], "method": "Plane-wave PAW DFT in our DFT code, at 0 K, in a neutral periodic cell of 32 formula units, Hf26Gd4Ge2O62, with a smooth cutoff centred at 570 eV (510 in HSE06). Structures were searched with the learned potential PET-MAD, and relaxed on the forces of r²SCAN+rVV10. The cations are in one fixed quasi-random arrangement. Vacancies and guest anions are on the lowest sites that a search of each stress-free phase found. The search for the tetragonal phase leans against forms in which Hf and Zr lose their eighth bond, so such a form can lie lower. The cell's edges are relaxed and its angles held, but for the monoclinic one. The 4f shell of Gd is held in the core. Values in r²SCAN, PBEsol, LDA and HSE06 are each relaxed again in that functional, on its own lattice. Gaps are between the last filled and the first empty level on four k-points that include Γ, after a search for lower electronic states. Optical permittivities and Born charges are by perturbation theory, on k-points that our DFT code refines. The ions' harmonic response, the stiffness and the Berry phases are by finite differences on the k-point (¼, ¼, ¼), and in HSE06 on those four points.", "definitions": "Permittivities are relative and at fixed strain, stiffnesses are at fixed field, and piezoelectric constants are the proper ones. All are those of one domain, with no part from moving walls, hopping defects or a change of phase. Axes 1, 2 and 3 are x, y and z, which lie along or near each cell's a, b and c. In the polar phase a is the long axis, and c points along the polarisation as counted from the fluorite structure. The tetragonal phase has a cell like the fluorite's, and its fourfold axis is that of its largest shift, which is usually a. d33f is along c, with the plane across it clamped. A mean is a third of the trace. The effective polar frequency is that at which one vibration with all the Born charges' strength would give the ions' part of the permittivity. The shifts are means along axis 3, for a field or a strain along it, and linearity is tested only there. Coordinations are Hoppe's effective ones.", "known_errors": ["Mean errors of r²SCAN+rVV10 against measurements at room temperature, with marks that were set beforehand: monoclinic and polar fluorites' static permittivity, 17% on 4 values (mark 25%); bulk yttria-stabilised zirconia's static permittivity, 21% on 4 values (mark 20%) and 44% on 1 change with doping, which misses; doped tetragonal and cubic films' static permittivity, 41% on 6 values (mark 25%), which misses; yttria-stabilised zirconia's optical permittivity, 9% on 1 value (mark 10%).", "For HfO2 and its alloys alone, the sizes were off by these amounts: static permittivity −31 to +145% (8 values).", "For ZrO2 and its alloys alone, the sizes were off by these amounts: static permittivity −11 to +27% (6 values); optical permittivity +9% (1 value).", "Laboratories differ by up to about half on these permittivities. Stiffnesses, piezoelectric constants, strained films and uncompensated vacancies weren't checked against measurements.", "Against denser k-meshes, in one or two doped cells, the semilocal permittivities, stiffnesses and e33 moved by 0.2% at most, and the shears' e by under 2%, but the one k-point splits tetragonal HfO2's two equal principal values by up to 6%.", "In 16 polar cells VASP, along our DFT code's patterns of shifts, differed on average by 2.9% in the ions' part of ε33, 3.7% in e33 and 0.6% in C33.", "In 3 doped hafnias, the standard deviation between two or three quasi-random arrangements was 0 to 2% in the monoclinic phase's mean static permittivity, 1 to 5% in the polar one's, 18 to 39% in the tetragonal one's and 7 to 43% in e33.", "In 5 doped zirconias, the standard deviation between two or three quasi-random arrangements was 0 to 1% in the monoclinic phase's mean static permittivity, 1 to 10% in the polar one's, 2 to 7% in the tetragonal one's and 3 to 32% in e33."], "doubts": ["Some of these results are doubtful; see the notes after them."], "phases": {"polar orthorhombic (Pca2₁)": {"mean_static_permittivity": {"r²SCAN+rVV10": 22.0, "r²SCAN": 22.4, "PBEsol": 23.8, "LDA": 23.5, "HSE06": 21.6}, "static_permittivity_11_22_33": {"r²SCAN+rVV10": [19.5, 23.0, 23.4], "r²SCAN": [20.0, 23.7, 23.5], "PBEsol": [21.3, 24.9, 25.2], "LDA": [21.7, 24.0, 24.6], "HSE06": [19.2, 22.8, 22.7]}, "mean_optical_permittivity": {"r²SCAN+rVV10": 4.58, "r²SCAN": 4.55, "PBEsol": 4.98, "LDA": 5.0, "HSE06": 4.27}, "e33_C_per_m2": {"r²SCAN+rVV10": -0.7, "r²SCAN": -0.6, "PBEsol": -0.67, "LDA": -0.79, "HSE06": -0.57}, "e31_C_per_m2": {"r²SCAN+rVV10": -0.22, "r²SCAN": -0.47, "PBEsol": -0.14, "LDA": 0.17, "HSE06": -0.49}, "e32_C_per_m2": {"r²SCAN+rVV10": -0.74, "r²SCAN": -0.71, "PBEsol": -0.75, "LDA": -0.77, "HSE06": -0.65}, "e15_C_per_m2": {"r²SCAN+rVV10": 0.25, "r²SCAN": 0.17, "PBEsol": 0.35, "LDA": 0.83, "HSE06": 0.15}, "e24_C_per_m2": {"r²SCAN+rVV10": 0.95, "r²SCAN": 0.92, "PBEsol": 0.99, "LDA": 1.1, "HSE06": 0.87}, "d33_pm_per_V": {"r²SCAN+rVV10": -1.6, "r²SCAN": -1.1, "PBEsol": -1.7, "LDA": -2.3, "HSE06": -1.1}, "d31_pm_per_V": {"r²SCAN+rVV10": 0.8, "r²SCAN": -0.3, "PBEsol": 1.2, "LDA": 2.4, "HSE06": -0.5}, "d32_pm_per_V": {"r²SCAN+rVV10": -1.7, "r²SCAN": -1.4, "PBEsol": -1.9, "LDA": -2.3, "HSE06": -1.2}, "d15_pm_per_V": {"r²SCAN+rVV10": 4.1, "r²SCAN": 3.0, "PBEsol": 6.6, "LDA": 21.4, "HSE06": 2.6}, "d24_pm_per_V": {"r²SCAN+rVV10": 15.4, "r²SCAN": 15.2, "PBEsol": 17.2, "LDA": 18.4, "HSE06": 14.2}, "d33f_pm_per_V": {"r²SCAN+rVV10": -2.0, "r²SCAN": -1.74, "PBEsol": -1.98, "LDA": -2.17, "HSE06": -1.65}, "C11_C22_C33_GPa": {"r²SCAN+rVV10": [334, 365, 365], "r²SCAN": [320, 361, 362], "PBEsol": [317, 343, 347], "LDA": [341, 342, 352], "HSE06": [313, 365, 365]}, "C23_C13_C12_GPa": {"r²SCAN+rVV10": [125, 110, 138], "r²SCAN": [123, 103, 130], "PBEsol": [116, 106, 131], "LDA": [108, 116, 141], "HSE06": [122, 97, 126]}, "C44_C55_C66_GPa": {"r²SCAN+rVV10": [68, 64, 94], "r²SCAN": [67, 61, 90], "PBEsol": [63, 55, 88], "LDA": [65, 45, 96], "HSE06": [68, 60, 88]}, "Hill_bulk_and_shear_moduli_GPa": {"r²SCAN+rVV10": [201, 87], "r²SCAN": [194, 86], "PBEsol": [189, 81], "LDA": [191, 80], "HSE06": [191, 86]}, "gap_eV": {"r²SCAN+rVV10": 4.12, "r²SCAN": 4.16, "PBEsol": 3.38, "LDA": 3.37, "HSE06": 5.37}, "lattice_constants_A": {"r²SCAN+rVV10": [5.237, 5.083, 5.1], "r²SCAN": [5.256, 5.096, 5.115], "PBEsol": [5.234, 5.081, 5.097], "LDA": [5.182, 5.04, 5.052], "HSE06": [5.256, 5.099, 5.118]}, "what_explains_them_in_r²SCAN+rVV10": {"volume_per_cation_site_A3": 33.94, "density_g_per_cm3": 9.796, "by_element": {"Gd": {"coordination": 6.7, "bond_A": 2.316, "bader_charge_e": 2.21, "mean_born_charge_e": 4.04, "shift_against_O_pm_per_MV_per_cm": 1.1, "shift_against_O_pm_per_percent_of_strain": -1.08}, "Hf": {"coordination": 6.4, "bond_A": 2.121, "bader_charge_e": 2.72, "mean_born_charge_e": 5.15, "shift_against_O_pm_per_MV_per_cm": 0.83, "shift_against_O_pm_per_percent_of_strain": -0.61}, "Ge": {"coordination": 4.5, "bond_A": 1.826, "bader_charge_e": 2.48, "mean_born_charge_e": 3.89, "shift_against_O_pm_per_MV_per_cm": 0.5, "shift_against_O_pm_per_percent_of_strain": -0.35}, "O": {"coordination": 3.1, "bond_A": 2.099, "bader_charge_e": -1.36, "mean_born_charge_e": -2.55}}, "largest_shear_stress_that_the_held_shape_leaves_GPa": 1.4, "anions'_mean_polar_shift_A": 0.235, "vacancies'_and_guest_anions'_sites": [{"what": "anion vacancy", "bonded_sites": ["Ge", "Ge", "Hf"], "nearest_dopant_A": 2.0, "nearest_vacancy_A": 5.2}, {"what": "anion vacancy", "bonded_sites": ["Gd", "Hf", "Hf", "Hf"], "nearest_dopant_A": 2.2, "nearest_vacancy_A": 5.2}], "effective_polar_frequency_per_cm": 288, "ions'_part_of_the_permittivity_33": {"linear": 18.9, "between fields of ±1 MV/cm": 18.9}, "with_the_ions_clamped": {"e33_C_per_m2": 0.49, "C33_GPa": 431}, "ions'_part_of_e33_C_per_m2": {"linear": -1.19, "between strains of ±0.5%": -1.2}}}, "tetragonal (P4₂/nmc)": {"mean_static_permittivity": {"r²SCAN+rVV10": 31.5, "r²SCAN": 33.9, "PBEsol": 33.8, "LDA": 33.1, "HSE06": 31.9}, "static_permittivity's_principal_values": {"r²SCAN+rVV10": [24.7, 29.9, 39.9], "r²SCAN": [25.8, 33.8, 42.1], "PBEsol": [26.6, 31.3, 43.6], "LDA": [25.4, 28.1, 45.8], "HSE06": [24.8, 31.8, 39.1]}, "mean_optical_permittivity": {"r²SCAN+rVV10": 4.62, "r²SCAN": 4.6, "PBEsol": 5.02, "LDA": 5.04, "HSE06": 4.32}, "Hill_bulk_and_shear_moduli_GPa": {"r²SCAN+rVV10": [209, 64]}, "gap_eV": {"r²SCAN+rVV10": 4.7, "r²SCAN": 4.72, "PBEsol": 4.15, "LDA": 4.15, "HSE06": 5.87}, "lattice_constants_A": {"r²SCAN+rVV10": [5.131, 5.126, 5.085], "r²SCAN": [5.147, 5.139, 5.099], "PBEsol": [5.125, 5.122, 5.082], "LDA": [5.075, 5.078, 5.037], "HSE06": [5.143, 5.139, 5.1]}, "share_of_Hf_and_Zr_with_eight_bonds_of_those_that_vacancies_allow": {"r²SCAN+rVV10": 0.46, "r²SCAN": 0.46, "PBEsol": 0.46, "LDA": 0.51, "HSE06": 0.46}, "what_explains_them_in_r²SCAN+rVV10": {"volume_per_cation_site_A3": 33.44, "density_g_per_cm3": 9.943, "by_element": {"Gd": {"coordination": 7.6, "bond_A": 2.355, "bader_charge_e": 2.22, "mean_born_charge_e": 4.01, "shift_against_O_pm_per_MV_per_cm": 1.09}, "Hf": {"coordination": 6.6, "bond_A": 2.134, "bader_charge_e": 2.73, "mean_born_charge_e": 5.2, "shift_against_O_pm_per_MV_per_cm": 1.36}, "Ge": {"coordination": 4.0, "bond_A": 1.786, "bader_charge_e": 2.5, "mean_born_charge_e": 3.85, "shift_against_O_pm_per_MV_per_cm": 0.09}, "O": {"coordination": 3.1, "bond_A": 2.11, "bader_charge_e": -1.37, "mean_born_charge_e": -2.56}}, "largest_shear_stress_that_the_held_shape_leaves_GPa": 1.0, "anions'_mean_tetragonal_shift_along_a_b_c_A": [0.17, 0.14, 0.02], "vacancies'_and_guest_anions'_sites": [{"what": "anion vacancy", "bonded_sites": ["Hf", "Hf", "Hf", "Hf"], "nearest_dopant_A": 4.1, "nearest_vacancy_A": 6.5}, {"what": "anion vacancy", "bonded_sites": ["Hf", "Hf", "Hf", "Hf"], "nearest_dopant_A": 4.3, "nearest_vacancy_A": 6.5}], "effective_polar_frequency_per_cm": 232, "ions'_part_of_the_permittivity_33": {"linear": 30.4, "between fields of ±1 MV/cm": 30.3}}}, "monoclinic (P2₁/c)": {"mean_static_permittivity": {"r²SCAN+rVV10": 17.3, "r²SCAN": 17.8, "PBEsol": 18.0, "LDA": 17.1, "HSE06": 17.3}, "static_permittivity's_principal_values": {"r²SCAN+rVV10": [15.1, 17.6, 19.3], "r²SCAN": [15.4, 18.1, 19.8], "PBEsol": [15.7, 18.3, 20.0], "LDA": [15.0, 17.4, 18.9], "HSE06": [15.0, 17.6, 19.2]}, "mean_optical_permittivity": {"r²SCAN+rVV10": 4.44, "r²SCAN": 4.41, "PBEsol": 4.8, "LDA": 4.82, "HSE06": 4.14}, "Hill_bulk_and_shear_moduli_GPa": {"r²SCAN+rVV10": [199, 83]}, "gap_eV": {"r²SCAN+rVV10": 4.08, "r²SCAN": 4.15, "PBEsol": 3.62, "LDA": 3.56, "HSE06": 5.26}, "lattice_constants_A": {"r²SCAN+rVV10": [5.346, 5.167, 5.125], "r²SCAN": [5.363, 5.183, 5.138], "PBEsol": [5.34, 5.168, 5.135], "LDA": [5.288, 5.122, 5.094], "HSE06": [5.365, 5.19, 5.137]}, "what_explains_them_in_r²SCAN+rVV10": {"angles_deg": [90.0, 90.0, 98.2], "volume_per_cation_site_A3": 35.03, "density_g_per_cm3": 9.491, "by_element": {"Gd": {"coordination": 6.4, "bond_A": 2.282, "bader_charge_e": 2.2, "mean_born_charge_e": 3.94, "shift_against_O_pm_per_MV_per_cm": 0.59}, "Hf": {"coordination": 6.3, "bond_A": 2.113, "bader_charge_e": 2.71, "mean_born_charge_e": 5.04, "shift_against_O_pm_per_MV_per_cm": 0.54}, "Ge": {"coordination": 5.7, "bond_A": 1.903, "bader_charge_e": 2.55, "mean_born_charge_e": 4.36, "shift_against_O_pm_per_MV_per_cm": 0.51}, "O": {"coordination": 3.2, "bond_A": 2.106, "bader_charge_e": -1.36, "mean_born_charge_e": -2.51}}, "largest_shear_stress_that_the_held_shape_leaves_GPa": 0.6, "vacancies'_and_guest_anions'_sites": [{"what": "anion vacancy", "bonded_sites": ["Hf", "Hf", "Hf"], "nearest_dopant_A": 3.7, "nearest_vacancy_A": 3.9}, {"what": "anion vacancy", "bonded_sites": ["Gd", "Hf", "Hf"], "nearest_dopant_A": 2.0, "nearest_vacancy_A": 3.9}], "effective_polar_frequency_per_cm": 329, "ions'_part_of_the_permittivity_33": {"linear": 13.2, "between fields of ±1 MV/cm": 13.2}}}}, "changes": {"from": "HfO2, stress-free", "the polar phase's mean static permittivity": {"r²SCAN+rVV10": 1.1, "r²SCAN": 0.8, "PBEsol": 1.5, "LDA": 2.4, "HSE06": 0.8, "methods_agree_on_the_sign": "yes"}, "the polar phase's e33, in C/m²": {"r²SCAN+rVV10": 0.7, "r²SCAN": 0.67, "PBEsol": 0.67, "LDA": 0.68, "HSE06": 0.73, "methods_agree_on_the_sign": "yes"}, "the polar phase's d33 with its plane clamped, in pm/V": {"r²SCAN+rVV10": 1.42, "r²SCAN": 1.36, "PBEsol": 1.44, "LDA": 1.47, "HSE06": 1.46, "methods_agree_on_the_sign": "yes"}, "the tetragonal phase's mean static permittivity": {"r²SCAN+rVV10": -48.1, "r²SCAN": -88.2, "PBEsol": -51.6, "LDA": -23.1, "HSE06": -49.4, "methods_agree_on_the_sign": "yes"}, "the monoclinic phase's mean static permittivity": {"r²SCAN+rVV10": 0.0, "r²SCAN": 0.2, "PBEsol": -0.2, "LDA": -0.4, "HSE06": 0.3, "methods_agree_on_the_sign": "no"}}, "r²SCAN+rVV10_structure_of_the_polar_phase": {"cell_A": [[10.475, 0.0, 0.0], [0.0, 10.166, 0.0], [0.0, 0.0, 10.199]], "fractional_positions": {"Gd": "0.9886 0.9958 0.9992; 0.5039 0.5083 0.4963; 0.5088 0.2521 0.2481; 0.2578 0.5114 0.7490", "Hf": "0.9931 0.9957 0.5014; 0.9693 0.7190 0.7235; 0.0161 0.7565 0.2558; 0.9783 0.4895 0.0117; 0.9878 0.4871 0.4975; 0.0244 0.2564 0.7512; 0.0225 0.2563 0.2526; 0.7715 0.0014 0.7409; 0.7699 0.9885 0.2527; 0.7376 0.7629 0.0117; 0.7370 0.7660 0.5041; 0.7650 0.4880 0.2559; 0.7300 0.2532 0.0053; 0.7370 0.2555 0.4959; 0.4684 0.9935 0.9900; 0.4964 0.9955 0.4991; 0.5153 0.7622 0.2463; 0.4856 0.4957 0.0056; 0.5154 0.2661 0.7506; 0.2636 0.0123 0.7307; 0.2700 0.9893 0.2546; 0.2284 0.7503 0.0056; 0.2354 0.7618 0.5046; 0.2652 0.4955 0.2527; 0.2361 0.2691 0.0061; 0.2437 0.2661 0.4996", "Ge": "0.7749 0.4398 0.7596; 0.5030 0.7593 0.7428", "O": "0.8495 0.8461 0.8645; 0.8878 0.8657 0.6198; 0.8710 0.8551 0.3772; 0.8777 0.8467 0.1292; 0.8654 0.5769 0.8286; 0.8484 0.6170 0.5815; 0.9299 0.5896 0.3262; 0.8159 0.5945 0.0820; 0.8669 0.3360 0.8764; 0.8879 0.3651 0.6343; 0.8756 0.3522 0.3804; 0.8830 0.3574 0.1306; 0.9418 0.0828 0.8041; 0.8317 0.0999 0.5713; 0.9408 0.0876 0.3221; 0.8174 0.0963 0.0818; 0.5877 0.8542 0.8653; 0.6472 0.9163 0.6121; 0.6213 0.8853 0.3708; 0.6347 0.9006 0.1180; 0.5978 0.6720 0.6294; 0.6723 0.6447 0.3513; 0.5764 0.6595 0.0756; 0.6287 0.4137 0.8705; 0.6561 0.3919 0.6373; 0.6357 0.3864 0.3738; 0.6351 0.3970 0.1188; 0.6859 0.1603 0.8193; 0.5688 0.1692 0.5695; 0.6889 0.1433 0.3342; 0.5657 0.1552 0.0467; 0.2981 0.8987 0.8905; 0.4001 0.8641 0.6460; 0.3704 0.8470 0.3842; 0.3851 0.8547 0.1238; 0.4275 0.6365 0.8394; 0.3358 0.6167 0.5745; 0.4307 0.5958 0.2985; 0.3155 0.5908 0.0657; 0.3797 0.3641 0.8788; 0.3857 0.3521 0.6271; 0.3617 0.3669 0.3763; 0.3753 0.3682 0.1215; 0.4354 0.0935 0.8123; 0.3275 0.0892 0.5580; 0.4371 0.0666 0.3212; 0.3219 0.1009 0.0826; 0.1345 0.8880 0.6369; 0.1202 0.8959 0.3782; 0.1379 0.8841 0.1269; 0.1248 0.6887 0.8439; 0.0867 0.6392 0.5853; 0.1784 0.6588 0.3335; 0.0641 0.6512 0.0876; 0.1058 0.3962 0.8806; 0.1305 0.3841 0.6205; 0.1198 0.3932 0.3751; 0.1306 0.4020 0.1283; 0.1843 0.1608 0.8340; 0.0872 0.1480 0.5840; 0.1890 0.1588 0.3248; 0.0756 0.1720 0.0790"}}, "notes_on_the_results": {"doubts": ["In every method the tetragonal cell has distorted with the cell's own period, and only 46 to 51% of the Hf and Zr that could have eight bonds keep them. That can halve its permittivity.", "Of two searches for the stress-free monoclinic phase, before any neutral vacancy was added, the less distorted cell was kept, which lay 19% of the way to another phase or variant. The other, at 39%, was 5 meV per formula unit lower in r²SCAN+rVV10."]}, "run_times": ["one phase's search with PET-MAD, and its r²SCAN+rVV10 relaxations in our DFT code, 6 runs (94 atoms): 1,333 to 8,694 s each on 8 vCPUs (AMD EPYC, Intel Xeon).", "r²SCAN+rVV10 relaxations and responses to fields and strains, for 3 phases, in our DFT code (94 atoms): 3,768 s on 16 vCPUs (AMD EPYC).", "the phases relaxed again in r²SCAN, in our DFT code, with steps from PET-MAD (94 atoms): 211 s on 8 vCPUs (AMD EPYC).", "r²SCAN relaxations and responses to fields and strains, for 3 phases, in our DFT code (94 atoms): 4,122 s on 16 vCPUs (Intel Xeon).", "the phases relaxed again in PBEsol, in our DFT code, with steps from PET-MAD (94 atoms): 137 s on 8 vCPUs (AMD EPYC).", "PBEsol relaxations and responses to fields and strains, for 3 phases, in our DFT code (94 atoms): 1,572 s on 16 vCPUs (AMD EPYC).", "the phases relaxed again in LDA, in our DFT code, with steps from PET-MAD (94 atoms): 479 s on 8 vCPUs (Intel Xeon).", "LDA relaxations and responses to fields and strains, for 3 phases, in our DFT code (94 atoms): 1,246 s on 16 vCPUs (AMD EPYC).", "HSE06 relaxations and responses to fields and strains, for 3 phases, in our DFT code (94 atoms): 34,562 s on 16 vCPUs (Intel Xeon)."]}